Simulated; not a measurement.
{"formula": "In2AlN3", "space_group": "Cmc2_1", "property": "point defect", "of": {"defect": "In on Al's site"}, "method": {"name": "r²SCAN supercell at one k-point, searched from several starting structures in PBEsol, relaxed in VASP, given its energies by single points in our DFT code, corrected for its size, and set against HSE06's band edges", "program": "VASP 6.6.1 for the supercells' structures, with our DFT code for their energies, our DFT code for the band edges and the permittivity, and pydefect 0.10.1 for the correction", "known_error": "This sort of defect wasn't checked systematically, but donors' levels deeper than 0.1 eV were 0.4 eV from measured ones on average, and anion vacancies' 0.6 eV; formation energies were 0.5 eV off for Schottky and Frenkel pairs, nearly all in halides, and a like calculation of neutral oxygen vacancies was 0.8 eV off. All those tests but the oxygen vacancies' had VASP's energies for the supercells, and not our DFT code's. The cells weren't relaxed again in our DFT code, which would usually change the energies only slightly."}, "notes": ["Charges from +2 to −2 were calculated, in a supercell of 72 atoms whose images lie 10.2 Å apart. There, at one mean-value k-point, away from Γ, VASP relaxed 15 defect structures with PBEsol, and then, with r²SCAN, the best at each charge that the defect held. A relaxation stops, often at its first step in the second functional, once it is predicted to gain under 4 meV more in the first or 8 meV in the second, and that gain is counted. One that runs out of steps may have up to 50 meV left. The size correction (after Kumagai and Oba) uses a static permittivity of 10.5 to 12.1 by axis.", "An electron that might trap itself beside it wasn't sought. Only the nearest neighbours are listed, so longer bonds may be left out.", "The remaining notes are on the crystal's structure and ground state.", "The gap in r²SCAN is typically 20 to 30% too narrow, by our tests."], "caution": "Some of these results are doubtful; see the notes after them.", "values": {"host_band_gap_eV": 2.06, "stable_charges": null, "transition_levels": null, "formation_energy_with_fermi_level_at_valence_band_top_eV": {"0": 0.41}, "formation_energy_with_fermi_level_in_mid_gap_eV": 0.41, "growth_for_these_energies": {"chemical_potentials_from_elements_at_0_K_eV": {"In": 0.0, "Al": -3.06}, "in_equilibrium_with": ["the phases into which the crystal would decompose, in its place", "elemental In", "solid AlN from the Materials Project", "solid InN from the Materials Project"]}}, "structure": {"cell": {"a": 10.206, "b": 5.874, "c": 5.442}, "sites": [["In", "8b", 0.1619, 0.1736, 0], ["Al", "4a", 0, 0.341, 0.4976], ["N", "4a", 0, 0.3681, 0.1487], ["N", "8b", 0.1512, 0.1817, 0.601]], "relaxed_in": "r²SCAN", "starting_structure": "a calculated one from the Alexandria database"}, "ground_state": {"method": "r²SCAN", "program": "our DFT code", "energy_above_hull_meV_per_atom": 12, "magnetic_order": "none"}, "notes_on_the_results": {"notes": ["Aligned by the mean electrostatic potential, HSE06's valence-band top lies 0.55 eV below r²SCAN's, and its conduction-band bottom 0.13 eV above r²SCAN's, whose gap is 1.38 eV with the supercell's settings. Unless it is said below, a deep level stays put while those edges move, so its depth changes by that edge's shift.", "The formation energies and levels are from single points in our DFT code with r²SCAN, at the same k-point, on the structures that VASP relaxed: the perfect cell's and the defect's at charges of +2, +1 and 0. The elements' energies are our DFT code's too, as the chemical potentials are. The structures, the spins and the orbitals that decide which states count are VASP's. So are r²SCAN's own gap and band edges above.", "At a charge of 0, it has 4 N at 2.10 Å, where Al had 4 N at 1.90 Å.", "By these energies the crystal can't form from N₂ at 1000 K and 1 bar (−1.03 eV for N), so, of the growths that its competing phases allow, the one that needs the least of that gas is taken, whether or not it is the best. These energies put the crystal 12 meV per atom above its competing phases of other formulas, which is within the functional's error, so it is taken as level with them, which narrows the chemical potentials' range or fixes them.", "With the Fermi level at the valence-band top, the formation energy is 1.79 eV at a charge of +2 and 3.38 eV at +1. By these runs those charges are never stable, and in a larger cell the defect may not keep them.", "With two or more holes, this defect may have a lower structure than the search found, since the atoms around it can then bond or move in more ways than were tried. So the values that this is likeliest to change aren't given, and the others are for the structures that were found."]}, "run_times": {"this_property": ["Our DFT code, r²SCAN single point, 5 runs: from 8 s (12 atoms, 72 k-points) to 57 s (72 atoms, 1 k-point, spin-polarised, charged cell) on 4 vCPUs (Intel Xeon), summing to 3.2 min.", "Our DFT code, HSE06 single point with band energies (12 atoms, 90 k-points, bands at 1 k-point): 50 s on 16 vCPUs (AMD EPYC).", "Our DFT code, r²SCAN single point with band energies (12 atoms, 150 k-points, bands at 4 k-points): 12 s on 4 vCPUs (AMD EPYC).", "Our DFT code, r²SCAN DFPT Γ-point phonons, permittivity and Born charges with their ground state (12 atoms, 144 k-points, 576-point k-mesh for the density and further k-points of its own for the field's response): 8.1 min on 4 vCPUs (Intel Xeon 6975P-C).", "pydefect, finite-size charge corrections, 15 runs: 2 to 3 s each on 4 vCPUs, summing to 34 s.", "Its runs, timed or not, include those on the perfect crystal, and any on an element, but not those behind its hull of competing phases."]}}